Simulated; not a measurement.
{"formula": "YbFeGe", "space_group": "C2/m", "property": "plasma frequency and Fermi velocity", "method": {"name": "r²SCAN", "program": "The DFT code and BoltzTraP2 26.3.1", "known_error": "In our tests on 28 metals, its plasma frequencies missed the measured ones by 13% in the median and were mostly too high, most of all in the magnets Fe and FeSn, at 1.7 and 2.6 times the measured."}, "notes": ["BoltzTraP2 interpolated the bands from 1990 irreducible k-points. The sums over the Fermi surface are at 300 K, without spin–orbit coupling. The plasma frequency is Drude's, unscreened. All electrons are taken to have one mean free path λ, which isn't calculated. Correlations that make electrons heavier are left out.", "These are the figures of the magnetic order that is given, and can change much with that order.", "The remaining notes are on the crystal's structure and ground state.", "A real form can lie above another if it is made at high pressure or temperature. DFT can also misrank two forms, as r²SCAN puts rutile above anatase, and hcp Co above bcc.", "r²SCAN binds trivalent Yb too weakly, by about 0.6 eV for each Yb atom beyond its usual error, and divalent YbCl₂ by 0.4, in our tests against measurement. It also puts Yb's filled 4f levels too high, which narrows the gap of a compound of divalent Yb or closes it. r²SCAN puts the magnetic metals Cr, Fe and Co too low in energy beside many of their compounds, so one that has been made can seem unstable, most of all where that element is among its competing phases.", "r²SCAN can give a metal moments that are too large, or that the real one lacks, and can choose the wrong order."], "caution": "The crystal's structure or ground state is in some doubt; see the notes after the results.", "values": {"plasma_frequency_eV": 2.25, "rms_fermi_velocity_1e5_m_per_s": 1.88, "resistivity_times_mean_free_path_1e-16_ohm_m2": 19.4, "lowest_plasma_frequency_eV": 1.68, "highest_plasma_frequency_eV": 2.89, "resistivity_times_mean_free_path_along_best_axis_1e-16_ohm_m2": 12.3, "resistivity_times_mean_free_path_along_worst_axis_1e-16_ohm_m2": 31.9}, "structure": {"cell": {"a": 10.568, "b": 3.874, "c": 6.975, "beta": 125.05}, "sites": [["Yb", "4i", 0.0631, 0, 0.2921], ["Fe", "4i", 0.2852, 0, 0.9237], ["Ge", "4i", 0.351, 0, 0.3261]], "relaxed_in": "r²SCAN", "starting_structure": "a calculated one from the Materials Project"}, "ground_state": {"method": "r²SCAN", "program": "dft", "energy_above_hull_meV_per_atom": 233, "magnetic_order": "antiferromagnetic"}, "notes_on_the_results": {"notes": ["The plasma frequency is 2.89 eV along b, 1.99 at 15° from c and 1.68 at 15° from the normal to the bc plane, with a root mean square of 2.25. On their own k-mesh, these sums have 1.06 states per eV and atom at the Fermi level.", "The resistivity times λ is 12.3 × 10⁻¹⁶ Ω m² along b, 24.0 at 15° from c and 31.9 at 15° from the normal to the bc plane, with a harmonic mean of 19.4.", "The remaining notes are on the crystal's structure and ground state.", "Started from a learned potential's guess instead, DFT relaxes the crystal into another form, with space group C2/m and 18.79 Å³ per atom, which is 15 meV per atom lower.", "Another structure of this formula, one built by analogy in space group P4/nmm, lies 149 meV per atom below the crystal.", "Spin–orbit coupling takes the ground state's density of states at the Fermi level from 1.09 to 2.08 per eV per atom. So large a change may come from a sharp peak, and is then unreliable."]}, "run_times": {"this_property": ["r²SCAN single point with band energies, 13 runs (12 atoms, 450 k-points, spin-polarised): from 95 s (bands at 264 k-points) to 2.9 min (bands at 320 k-points) on 16 vCPUs (AMD EPYC), summing to 29 min.", "BoltzTraP2, band interpolation and Boltzmann transport, 4 runs (12 atoms, 62 bands): from 13 s (111 irreducible k-points) to 35 s (1,990 irreducible k-points) on 4 vCPUs, summing to 85 s.", "Together these used 7.9 vCPU-hours."]}}